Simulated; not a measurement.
{"title": "On SrF₂(111), Al(CH₃)₃ hands one CH₃ to one Sr atom, and leaves with one of the surface's halogen atoms", "sort": "barrier of a ligand exchange", "process": "A model of a step in thermal atomic layer etching. Materials and reagents are varied systematically, so this pair needn't be a known or workable etch.", "equation": "F* + Al(CH₃)₃ → CH₃* + AlF(CH₃)₂", "notation": "A star marks what is bound to the surface. Each gas is the one written molecule, though some would condense or form dimers, as those of Al and Ga do strongly.", "surface": "SrF₂(111). The reacting atom is one of the top Sr atoms, chosen for its low coordination. It starts with 7 F as neighbours, of which no F is terminal. Only paths that hand the ligand to that atom were searched.", "series": [{"series": "On fluorides and fluorinated surfaces, Al(CH₃)₃ hands one CH₃ to a metal atom, and leaves with one of the surface's halogen atoms", "what_changes": "the surface", "here": "SrF₂(111)"}, {"series": "On the (111) face of a fluorite difluoride, Al(CH₃)₃ hands one CH₃ to a metal atom, and leaves with one of the surface's halogen atoms", "what_changes": "the compound", "here": "SrF₂"}, {"series": "On SrF₂(111), a reagent hands one CH₃ to one Sr atom, and leaves with one of the surface's halogen atoms", "what_changes": "the reagent", "here": "Al(CH₃)₃"}, {"series": "On SrF₂(111), M(CH₃)₃ hands one CH₃ to one Sr atom, and leaves with one of the surface's halogen atoms", "what_changes": "the central atom M", "here": "Al"}, {"series": "On SrF₂(111), a compound of Al hands one CH₃ to one Sr atom, and leaves with one of the surface's halogen atoms", "what_changes": "the ligands that stay", "here": "Al(CH₃)₃"}, {"series": "On SrF₂(111), Al(CH₃)₂L hands one L to one Sr atom, and leaves with one of the surface's halogen atoms", "what_changes": "the ligand L", "here": "CH₃"}, {"series": "On SrF₂(111), Al(CH₃)₃ hands one CH₃ after another to one Sr atom", "what_changes": "the number that the atom has already", "here": 0}, {"series": "On SrF₂(111), AlL₃ hands one L to one Sr atom, and leaves with one of the surface's halogen atoms", "what_changes": "the ligand L", "here": "CH₃"}], "method": {"slab": "The slab was cut from the crystal, at r²SCAN+rVV10's lattice, as a stoichiometric and nonpolar one whose ending the learned potential PET-MAD chose. Both its sides were relaxed in r²SCAN+rVV10 before its lowest atoms were held. For this record DFT relaxed all but the 18 held atoms of the slab's 81 (Sr₂₇F₅₄), in a periodic cell of 12.23 by 12.23 Å at 60° (1.29 nm²) that is 25 Å high.", "dft": "Plane-wave PAW DFT, with a cutoff of 570 eV (around which the plane waves fade out), the Γ point alone, Gaussian smearing of 0.02 eV and a dipole correction. Each gas is one molecule in a box, at the same cutoff. Structures were converged on r²SCAN+rVV10's own forces, to 0.03 eV/Å unless a doubt says otherwise, by our optimiser, in which a learned potential only chooses the next point. Each energy is then a single point with a search for lower electronic states, magnetic ones included. The values in HSE06-D3(BJ), rev-vdW-DF2, RPBE and ωB97M-V are such single points on r²SCAN+rVV10's structures, and not those methods' own minima or saddles. RPBE has no dispersion term, so can put a state that dispersion binds, as it does a large adsorbed molecule, far too high.", "search": "Paths were searched with the potential PET-MAD (PET-MAD-S 1.6, learned from r²SCAN without spin), with D3(BJ) added. From 48 choices of reacting atoms it relaxed 193 poses with the bonds half made, tried to climb from 26 of them to saddles, and drove the bonds from 20 other starts, and found 20 paths, repeats included. The choices were of these sorts: Al goes to a bridging F of the same Sr atom; Al goes to a bridging F that isn't bonded to that Sr atom. 3 of the lowest paths were then tried in DFT. The record gives one that runs downhill from the gas if there is one, and otherwise the lowest, preferring those without side reactions. A lower path, or another reaction altogether, may exist. Any barrier between the gas and the path's start wasn't searched for in DFT. Where a path's products lie above its saddle, it was ranked mostly by their energy in the potential. The potential also searched for deeper bound states, from about 30 starts in which the ligand had already passed. By the potential, none was deep enough for its rise to the products to exceed the path's largest.", "zero_point_terms": "They are harmonic, from the vibrations of 18 atoms at and around the reacting bonds, with all the others held.", "warnings": "The optimiser's points go through the program's interface for dynamics, which can warn of a trajectory's energy whenever the search jumps to an unrelated structure. A real change of electronic state at a given structure shows against its single point, and is then listed as a doubt."}, "known_errors": ["This sort missed our check against the temperatures at which chlorosilanes begin to exchange Cl for F on fluoride powders, which tests only an order. Over 14 cases, the path's highest point over the free reagent in r²SCAN+rVV10 put 16 of 22 like pairs (73%) in the measured order, where the mark was 75% and chance gives 50%. No other reagent or sort of surface was tested. Si(CH₃)₄, which doesn't react, lay above SiCl₄ on 5 of the 5 fluorides that have both values, where the mark was 5 of 6. No single step's measured barrier was found.", "A search with twice the effort and another seed led DFT to a highest saddle or a product over 0.1 eV lower in 8 of 28 repeated cases (by up to 1.19 eV), and to another sort of outcome in 3. On bare oxides alone, it found a lower one in 4 of 7. A finer k-mesh changed 14 cases' energies by 0.003 eV on average (0.4% of their mean size), and by at most 0.01.", "Molecules and crystals passed our check of the changes between like cases, against measured or tabulated enthalpies, which include the vibrations that these energies lack. r²SCAN+rVV10's mean errors, with their shares of the enthalpies' mean size, were 0.17 eV (5%) for 19 sublimations of halides, 0.10 eV (9%) for 13 gaseous dimers and adducts, 0.31 eV (33%) for 9 gas reactions that each exchange two to four F for Cl (half of it from InF₃ alone) and 0.33 eV (35%) for 4 reactions that form gaseous acetylacetonates. In the first two groups its values mostly lie above the enthalpies. On r²SCAN+rVV10's structures the four shares were 4, 8, 50 and 52% in HSE06-D3(BJ); 11, 10, 39 and 46% in rev-vdW-DF2; 43, 42, 41 and 53% in RPBE; 4, 5, 35 and 24% in ωB97M-V.", "Energies are electronic ones, extrapolated to no smearing, with no zero-point, thermal or entropy terms and no spin–orbit coupling. They hold for this slab and coverage, and the slab's size wasn't varied for this case."], "doubts": ["Some of these results are doubtful; see the notes after them."], "reacting_bonds": {"site_and_mechanism": "Al goes to a bridging F that isn't bonded to that Sr atom", "bonds_to_form": ["C87–Sr21", "Al82–F64"], "bonds_to_break": ["Al82–C87"]}, "outcome": "No saddle was found on this path. The atoms were dragged into the product's bonding, and fell out of it when they were let go. So as far as it was followed, the step needs only the rise to the products apart. The rest of the way to the gas wasn't calculated.", "values": [{"quantity": "rise with no saddle", "definition": "The energy of the products apart less that of the adsorbed complex. r²SCAN+rVV10 found no saddle on the way. The other methods didn't test for one.", "eV": {"r²SCAN+rVV10": 2.86, "HSE06-D3(BJ)": 2.89, "rev-vdW-DF2": 2.52, "RPBE": 1.67, "ωB97M-V": 2.75}, "agreement": "The slab's 4 methods with dispersion span 0.37 eV, or 13% of r²SCAN+rVV10's value.", "zero_point_term_to_add_eV": {"r²SCAN+rVV10": -0.12}}, {"quantity": "adsorption energy", "definition": "The energy of the adsorbed complex less that of the reactants apart. It's negative where the gas binds. That state is a chemically bound adduct, with Al82–F70 formed. Only places near the reacting sites were searched.", "eV": {"r²SCAN+rVV10": -1.82, "HSE06-D3(BJ)": -1.88, "rev-vdW-DF2": -1.47, "RPBE": -0.51, "ωB97M-V": -1.73}, "agreement": "The slab's 4 methods with dispersion agree on the sign, and span 0.41 eV, or 23% of r²SCAN+rVV10's value. RPBE, without dispersion, has the same sign as r²SCAN+rVV10.", "zero_point_term_to_add_eV": {"r²SCAN+rVV10": 0.09}}, {"quantity": "reaction energy", "definition": "The energy of the products apart less that of the reactants apart. It's negative where the step releases energy. The surface after was relaxed from this path's end, and may not be in its lowest form.", "eV": {"r²SCAN+rVV10": 1.03, "HSE06-D3(BJ)": 1.02, "rev-vdW-DF2": 1.05, "RPBE": 1.16, "ωB97M-V": 1.02}, "agreement": "The slab's 4 methods with dispersion agree on the sign, and span 0.03 eV, or 3% of r²SCAN+rVV10's value. RPBE, without dispersion, has the same sign as r²SCAN+rVV10.", "zero_point_term_to_add_eV": {"r²SCAN+rVV10": -0.03}}], "notes": ["Once the gas had left, the ligand moved to another atom, from Sr21 to Sr24, Sr26 and Sr27.", "DFT also converged a saddle of a proposed path, at -0.31 eV from the reactants apart, which isn't on the path that is given."], "states": {"about": "All of these are r²SCAN+rVV10's, unless a key names another method. An atom's number is its place in the cell, and a bonded neighbour is any atom within about 1.3 times the sum of the covalent radii, which at a saddle can be a mere contact. Energies count from the surface before the step, with any arriving gas far away. Stiff vibrations are the harmonic ones above 1300 cm⁻¹, of the atoms around the reacting bonds alone. A slab's gap and edges are those of the whole thin slab at its k-points, surface states and underside included, so they aren't the material's own. Where a molecule has no bound empty level, its LUMO is a state of its box. The dipole is the whole cell's, and is positive where its positive end is on top.", "in_order": [{"state": "the surface before the step", "is": "a minimum", "bonded_neighbours_Å": {"Sr21": "F45 2.47, F71 2.49, F70 2.49, F65 2.49, F43 2.50, F63 2.50, F44 2.50", "F64": "Sr26 2.49, Sr24 2.49, Sr27 2.49"}, "bader_charges_e": {"Sr21": 1.72, "F64": -0.87}, "gap_eV": {"r²SCAN+rVV10": 7.2, "HSE06-D3(BJ)": 8.32}, "band_edges_from_the_vacuum_eV": {"r²SCAN+rVV10": {"highest_filled": -8.15, "lowest_empty": -0.95}, "HSE06-D3(BJ)": {"highest_filled": -9.22, "lowest_empty": -0.9}}, "dipole_e_Å": 0.0}, {"state": "the arriving gas", "is": "a molecule of AlC₃H₉", "lengths_Å": {"Al82–C87": 1.95}, "bonded_neighbours_Å": {"Al82": "C83 1.95, C87 1.95, C91 1.95", "C87": "H89 1.09, H88 1.09, H90 1.10, Al82 1.95"}, "bader_charges_e": {"Al82": 2.35, "C87": -0.75}, "homo_lumo_gap_eV": {"r²SCAN+rVV10": 5.76, "HSE06-D3(BJ)": 6.42}}, {"state": "the adsorbed complex", "is": "a minimum off the path, the lowest that was found with the gas whole, which may lie at another site", "energy_eV": -1.82, "lengths_Å": {"Al82–C87": 1.98, "Al82–F70": 1.82, "Al82–Sr20": 3.61}, "bonded_neighbours_Å": {"Sr20": "F51 2.44, F72 2.46, F67 2.46, F52 2.49, F53 2.51, F63 2.51, F70 2.58, C83 3.11", "F70": "Al82 1.82, Sr21 2.58, Sr22 2.58, Sr20 2.58", "Al82": "F70 1.82, C91 1.98, C87 1.98, C83 1.98", "C87": "H88 1.10, H90 1.10, H89 1.10, Al82 1.98, Sr22 3.11"}, "bader_charges_e": {"Sr20": 1.72, "F70": -0.91, "Al82": 2.43, "C87": -0.74, "sum over the atoms from the gas": 0.03}, "gap_eV": {"r²SCAN+rVV10": 5.07, "HSE06-D3(BJ)": 5.72}, "dipole_e_Å": -0.27, "other_bonds_since_the_reactants": "Sr20–C83, Sr21–C91, Sr22–C87 and F70–Al82 formed"}, {"state": "the path's start", "is": "a minimum", "energy_eV": -1.59, "lengths_Å": {"C87–Sr21": 4.12, "Al82–F64": 1.84, "Al82–C87": 1.98}}, {"state": "the path's end", "is": "no minimum, but the point to which the atoms were dragged", "energy_eV": -0.22, "lengths_Å": {"C87–Sr21": 2.92, "Al82–F64": 1.81, "Al82–C87": 2.63}, "other_bonds_since_the_reactants": "Sr21–H89 and Sr21–H90 formed"}, {"state": "the surface after the step", "is": "a minimum", "lengths_Å": {"C87–Sr21": 4.96}, "stiff_vibrations_per_cm": [1473, 1475, 2883, 2935, 2938], "bonded_neighbours_Å": {"Sr21": "F45 2.47, F71 2.48, F65 2.48, F70 2.49, F44 2.50, F63 2.50, F43 2.52", "C87": "H88 1.11, H89 1.11, H90 1.11, Sr24 2.85, Sr26 2.85, Sr27 2.85"}, "bader_charges_e": {"Sr21": 1.72, "C87": -0.58}, "gap_eV": {"r²SCAN+rVV10": 4.07, "HSE06-D3(BJ)": 4.7}, "band_edges_from_the_vacuum_eV": {"r²SCAN+rVV10": {"highest_filled": -5.16, "lowest_empty": -1.09}, "HSE06-D3(BJ)": {"highest_filled": -5.74, "lowest_empty": -1.04}}, "dipole_e_Å": -0.11, "other_bonds_since_the_reactants": "Sr24–C87, Sr26–C87 and Sr27–C87 formed"}, {"state": "the leaving gas", "is": "a molecule of AlC₂H₆F", "lengths_Å": {"Al82–F64": 1.66}, "bonded_neighbours_Å": {"F64": "Al82 1.66", "Al82": "F64 1.66, C91 1.94, C83 1.94"}, "bader_charges_e": {"F64": -0.89, "Al82": 2.41}, "homo_lumo_gap_eV": {"r²SCAN+rVV10": 6.16, "HSE06-D3(BJ)": 6.67}}]}, "structures": {"about": "Positions in Å of the reacting groups and the atoms that hold them, with the vacuum along +z. The minima and saddles are r²SCAN+rVV10's. The slab is periodic in its plane, so two bonded atoms may be printed a cell apart.", "the path's start": "Sr21 10.19 3.52 13.48; Sr24 8.09 0.04 13.44; Sr26 10.19 -3.61 13.44; Sr27 12.29 0.04 13.44; F43 10.19 1.12 12.64; F44 12.22 4.71 12.60; F45 10.19 3.51 10.99; F63 8.16 4.71 12.60; F64 10.19 -1.17 14.33; F65 12.26 2.36 14.21; F70 10.19 5.88 14.26; F71 8.12 2.37 14.20; Al82 10.19 -1.18 16.17; C83 8.50 -2.16 16.52; H84 7.61 -1.67 16.12; H85 8.49 -3.19 16.13; H86 8.33 -2.25 17.60; C87 10.17 0.77 16.54; H88 10.16 0.95 17.62; H89 11.06 1.29 16.16; H90 9.30 1.29 16.14; C91 11.88 -2.15 16.53; H92 12.77 -1.63 16.16; H93 12.03 -2.27 17.61; H94 11.91 -3.16 16.11", "the surface after the step": "Sr21 10.19 3.52 13.45; Sr24 8.14 0.01 13.45; Sr26 10.19 -3.55 13.45; Sr27 12.24 0.01 13.45; F43 10.19 1.15 12.61; F44 12.23 4.71 12.61; F45 10.19 3.52 10.98; F63 8.15 4.71 12.61; F65 12.23 2.35 14.25; F70 10.19 5.88 14.25; F71 8.15 2.35 14.25; C87 10.18 -1.17 15.04; H88 11.03 -1.68 15.55; H89 10.19 -0.18 15.52; H90 9.31 -1.66 15.51"}, "notes_on_the_results": {"doubts": ["The path was followed only to where the leaving halogen is still bonded to the surface, so a saddle may follow, and the rise may be larger."]}, "run_times": ["search for a molecule's low forms with the learned potential OrbMol-v2, 2 runs (10 to 13 atoms): 18 s each on 8 vCPUs (AMD EPYC).", "search for the step's paths with the learned potential PET-MAD and D3(BJ) (94 atoms): 2,577 s on 16 vCPUs (Intel Xeon).", "r²SCAN+rVV10 relaxation, with the learned potential PET-MAD choosing the steps, 7 runs (81 to 94 atoms): 25 to 292 s each on 16 vCPUs (AMD EPYC, Intel Xeon).", "r²SCAN+rVV10 single point, with a search for lower electronic states, 9 runs (81 to 94 atoms): 44 to 186 s each on 16 vCPUs (AMD EPYC, Intel Xeon).", "r²SCAN+rVV10 relaxation of a molecule in the DFT code, with the learned potential PET-MAD choosing the steps, 3 runs (10 to 13 atoms): 21 to 46 s each on 8 vCPUs (AMD EPYC, Intel Xeon).", "r²SCAN+rVV10 single point of a molecule in the DFT code, with a search for lower electronic states, 5 runs (10 to 13 atoms): 26 to 86 s each on 8 vCPUs (AMD EPYC, Intel Xeon).", "r²SCAN+rVV10 search for saddles and their ends in the DFT code, with the learned potential PET-MAD choosing the steps (94 atoms): 1,948 s on 16 vCPUs (AMD EPYC).", "rev-vdW-DF2 single point of a molecule in the DFT code, with a search for lower electronic states, 4 runs (10 to 13 atoms): 19 to 61 s each on 8 vCPUs (AMD EPYC, Intel Xeon).", "RPBE single point of a molecule in the DFT code, with a search for lower electronic states, 4 runs (10 to 13 atoms): 11 to 33 s each on 8 vCPUs (AMD EPYC, Intel Xeon).", "HSE06-D3(BJ) single point of a molecule in the DFT code, with a search for lower electronic states, 4 runs (10 to 13 atoms): 29 to 46 s each on 8 vCPUs (AMD EPYC, Intel Xeon).", "ωB97M-V single point of a molecule in the DFT code, with a search for lower electronic states, 2 runs (10 to 13 atoms): 118 to 179 s each on 8 vCPUs (AMD EPYC, Intel Xeon).", "rev-vdW-DF2 single point, with a search for lower electronic states, 3 runs (81 to 84 atoms): 30 to 116 s each on 16 vCPUs (AMD EPYC, Intel Xeon).", "RPBE single point, with a search for lower electronic states, 3 runs (81 to 84 atoms): 20 to 112 s each on 16 vCPUs (AMD EPYC, Intel Xeon).", "HSE06-D3(BJ) single point, with a search for lower electronic states (81 atoms): 14 s on one H100.", "ωB97M-V single point, with a search for lower electronic states (81 atoms): 21 s on one H100.", "rev-vdW-DF2 single points on 2 structures in the DFT code, with a search for lower electronic states (94 atoms): 96 s on 16 vCPUs (AMD EPYC).", "RPBE single points on 2 structures in the DFT code, with a search for lower electronic states (94 atoms): 67 s on 16 vCPUs (AMD EPYC).", "HSE06-D3(BJ) single points on 2 structures in the DFT code, with a search for lower electronic states (94 atoms): 26 s on one H100.", "ωB97M-V single points on 2 structures in the DFT code, with a search for lower electronic states (94 atoms): 69 s on one H100.", "r²SCAN+rVV10 force constants by finite differences in the DFT code, 3 runs (81 to 94 atoms): 184 to 839 s each on 16 vCPUs (AMD EPYC, Intel Xeon).", "r²SCAN+rVV10 force constants by finite differences in the DFT code, 2 runs (10 to 13 atoms): 407 to 507 s each on 8 vCPUs (AMD EPYC, Intel Xeon).", "search for bound states with the learned potential PET-MAD and D3(BJ) (94 atoms): 273 s on 16 vCPUs (AMD EPYC).", "HSE06-D3(BJ) single point, with a search for lower electronic states (81 atoms): 14 s on one H200.", "ωB97M-V single point, with a search for lower electronic states (81 atoms): 20 s on one H200.", "search for low forms with the learned potential PET-MAD and D3(BJ) (84 atoms): 858 s on 16 vCPUs (Intel Xeon).", "HSE06-D3(BJ) single point, with a search for lower electronic states (84 atoms): 241 s on 16 vCPUs (AMD EPYC).", "ωB97M-V single point, with a search for lower electronic states (84 atoms): 1,108 s on 16 vCPUs (Intel Xeon).", "r²SCAN+rVV10 relaxation of a molecule in the DFT code, with the learned potential OrbMol-v2 choosing the steps, 2 runs (10 to 13 atoms): 20 to 28 s each on 16 vCPUs (AMD EPYC).", "a run of the DFT code that needed more memory, 2 runs (10 to 13 atoms): 31 to 49 s each on 8 vCPUs (AMD EPYC).", "ωB97M-V single point of a molecule in the DFT code, with a search for lower electronic states, 2 runs (10 to 13 atoms): 19 s each on one H200."]}